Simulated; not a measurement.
{"material": "amorphous SiO₂/largely crystalline HfO₂ with an oxide layer of 75% Tb and 25% Ca", "family": "dipole layers between amorphous silica and largely crystalline hafnia", "design": {"dopant": "Tb", "codopant": "Ca", "share": 25}, "added_cations_1e14_per_cm2": {"Ca": 1.81, "Tb": 5.44}, "method": "Learned potentials made this structure. NEP89 quenched the two films, and PET-MAD relaxed them, and then, with every mass set to 25 u, melted the middle of the stack at 5000 K, held it at 3200 K for 4.5 ps, cooled it to 1400 K in 9 ps and then to 100 K, and relaxed it. r²SCAN in our DFT code at 500 eV (PAW, Γ point, dipole correction) then relaxed it for up to 12 steps, towards 0.12 eV/Å. Atoms tagged 0 stayed where the potentials put them, and those tagged 2 moved as one body. The undoped stacks' and crystalline oxides' values were calculated beforehand in our DFT code, with the same PAW files. A threshold shift is the vacuum step of a blank, which is the same stack with a layer of HfO₂, less this stack's. The learned potential is poor for open 4f shells, so it melted Y in place of Tb, and only the DFT relaxation tells the two apart. There Tb is trivalent, with its 4f electrons held in the core, so their levels are left out of the gap.", "check_against_measurements": "This method missed its check: for six elements, differences between mean shifts were 0.32 V off, where 0.25 was allowed and predicting no change gives 0.44. That supports a large change's direction, and not its size. The other quantities are unchecked. No measured shift was compared for Ca. No measured shift was compared for Tb.", "limits": "There is no silicon channel, gate metal or fixed charge, and the layer was put at the interface by hand. The potentials have no explicit long-range electrostatics. PET-MAD's energies favour large dipoles more than r²SCAN's do, so it probably exaggerates differences between layers. The slab's free faces can set its gap. The melt's height is fixed by an assumed volume for each oxide, which the added thickness mostly repeats.", "note": "This is one small glass. Its step scatters from glass to glass by 0.6 to 1.2 V, depending on the layer, so only the mean of many is a prediction. A state's shares are as our DFT code divides it among the atoms, and another division would give other shares.", "caution": "Some of these results are doubtful; see the notes after them.", "zero_of_the_shifts": "The blank only adds HfO₂ to HfO₂, which should shift nothing, yet its vacuum step lies 0.26 ± 0.05 V from that of the stack with no layer, for an unknown cause. So the zero of these shifts is unsure by about that much, and those from the blank were mostly more negative than the measured ones.", "threshold_shift_of_all_cells_V": {"mean": -0.544, "standard_error": 0.074, "cells": 127, "mean_from_the_stack_with_no_layer": -0.282}, "r2SCAN": {"vacuum_step_hafnia_less_silica_eV": -0.402, "slab_gap_eV": 3.904, "highest_filled_state_shares": {"O": 0.95, "Si": 0.0, "Hf": 0.04, "Ca": 0.0, "Tb": 0.0}, "lowest_empty_state_shares": {"O": 0.57, "Si": 0.05, "Hf": 0.19, "Ca": 0.02, "Tb": 0.16}, "threshold_shift_V": -1.428, "largest_force_left_eV_per_angstrom": 0.107, "dopants": {"Ca": {"effective_coordination_number": 4.88, "oxygen_bond_angstrom": 2.331, "share_of_its_oxygens_on_Si": 0.45, "share_of_its_oxygens_on_Hf": 0.45}, "Tb": {"effective_coordination_number": 4.96, "oxygen_bond_angstrom": 2.26, "share_of_its_oxygens_on_Si": 0.57, "share_of_its_oxygens_on_Hf": 0.52}}, "Si_O_Si_bridges": 39, "oxygens_on_one_Si": 18, "O_O_bonds": 0}, "structure_from_the_learned_potentials": {"cell_angstrom": [10.5, 10.5, 29.0], "elements": "O O Si O O Si O O O O Si Si O Si O O Si Si Si O Si O O O Si Si O O O O Si Si O O O O Si O O O O O Si O Si Si O Si O O O O Si O O O O O O O O Si O Si Si Si O O Si O O O O O Hf O O O O O O Hf Hf Hf Hf O Hf Hf O O O O O O O Hf O Hf O O O O O O Hf O Hf Hf O O Hf O Hf O O O O O Hf Hf Hf O O Hf O O O Hf O O O Hf Hf O O Hf O O O O Hf Hf O O O Ca Tb O O O Ca Tb O O O O O O Tb O Tb Tb Tb", "tags": "1001110011011110011100101001010001101000000101000011000101100111111101012112212121111221111122222121122112221122212211111111222211122122121122221111111111111111111", "positions_angstrom": [[4.472, 4.144, 10.801], [4.109, 6.675, 7.482], [1.584, 4.051, 8.006], [9.077, 8.712, 12.012], [8.933, 3.731, 12.372], [2.98, 3.43, 10.67], [2.352, 7.379, 5.729], [8.678, 5.124, 7.623], [5.074, 10.365, 10.16], [8.774, 3.598, 9.73], [1.629, 8.667, 6.45], [9.456, 4.306, 13.832], [0.331, 5.133, 13.893], [1.471, 8.829, 9.639], [7.312, 7.548, 13.687], [1.655, 8.47, 8.076], [7.398, 9.168, 8.539], [9.352, 9.868, 10.86], [7.876, 8.973, 13.116], [6.502, 9.425, 12.288], [3.836, 0.393, 6.307], [2.869, 3.189, 7.538], [4.596, 5.14, 14.212], [0.127, 3.354, 7.841], [6.345, 0.05, 11.098], [7.943, 5.652, 6.259], [7.91, 9.407, 5.439], [2.469, 10.1, 9.869], [6.96, 10.434, 7.618], [10.41, 9.436, 9.775], [5.672, 6.67, 7.902], [6.789, 10.482, 5.998], [5.194, 10.15, 5.757], [3.422, 1.951, 10.166], [2.265, 7.122, 16.198], [5.534, 3.272, 6.664], [8.16, 6.796, 14.906], [0.074, 8.82, 5.962], [6.182, 8.06, 8.598], [6.534, 6.389, 6.571], [7.602, 4.289, 5.386], [2.514, 9.981, 6.055], [3.943, 3.288, 6.308], [9.44, 0.771, 11.524], [9.007, 8.393, 6.164], [2.981, 8.178, 15.16], [3.984, 0.674, 7.913], [2.973, 6.073, 6.476], [8.116, 2.613, 7.289], [3.692, 1.853, 5.554], [1.688, 7.682, 10.67], [1.935, 4.139, 9.636], [9.042, 3.619, 8.137], [3.614, 4.779, 5.654], [7.008, 1.477, 5.353], [5.157, 6.652, 11.134], [8.846, 6.849, 5.612], [2.524, 3.377, 12.207], [9.834, 2.866, 14.504], [8.65, 8.45, 7.763], [5.913, 5.393, 8.87], [3.705, 0.529, 9.495], [8.369, 10.057, 14.202], [8.544, 4.613, 11.0], [7.201, 5.823, 17.611], [5.597, 5.286, 10.467], [6.905, 4.679, 11.234], [6.544, 1.484, 11.725], [7.038, 2.917, 6.123], [7.719, 9.862, 10.051], [1.665, 5.462, 7.228], [4.546, 7.643, 15.347], [0.444, 5.874, 23.64], [7.031, 4.586, 18.926], [2.238, 4.444, 19.537], [8.084, 7.616, 21.632], [5.364, 0.62, 21.827], [2.232, 4.613, 15.724], [8.129, 2.364, 23.586], [3.923, 9.614, 20.01], [0.439, 2.375, 23.645], [3.239, 7.617, 19.497], [1.948, 0.306, 19.713], [8.956, 4.092, 19.123], [3.917, 5.636, 16.105], [0.437, 9.377, 23.647], [6.836, 4.115, 23.213], [10.331, 7.654, 19.484], [10.261, 7.755, 17.543], [5.764, 5.149, 16.996], [0.474, 4.256, 18.201], [1.59, 6.371, 19.219], [8.084, 4.113, 21.628], [8.128, 9.361, 23.592], [5.363, 4.12, 21.823], [1.586, 7.626, 23.218], [0.114, 0.622, 21.829], [0.521, 2.227, 17.713], [2.834, 7.632, 21.631], [4.366, 2.403, 19.934], [3.052, 0.606, 18.135], [8.084, 0.612, 21.633], [5.363, 7.623, 21.825], [1.611, 2.394, 19.49], [3.539, 0.948, 16.143], [0.112, 7.625, 21.831], [4.248, 2.371, 22.112], [6.835, 7.616, 23.216], [8.167, 10.09, 17.251], [9.043, 2.377, 17.533], [1.584, 0.625, 23.221], [8.133, 5.86, 23.586], [9.499, 2.37, 22.115], [6.757, 1.796, 18.857], [5.687, 2.368, 23.64], [2.88, 9.377, 23.591], [3.445, 4.45, 17.976], [0.192, 0.332, 18.313], [5.252, 3.658, 18.582], [8.423, 0.538, 19.19], [6.289, 8.592, 17.606], [9.35, 2.285, 20.006], [3.731, 2.017, 14.445], [5.069, 0.62, 18.919], [2.835, 4.123, 21.627], [2.885, 5.875, 23.582], [2.882, 2.378, 23.589], [9.501, 5.869, 22.114], [7.164, 7.108, 18.603], [4.507, 7.752, 17.996], [1.502, 8.85, 19.611], [9.497, 9.372, 22.118], [6.833, 0.615, 23.218], [9.334, 9.346, 20.007], [5.691, 5.869, 23.637], [4.252, 5.872, 22.109], [6.747, 2.44, 14.359], [0.113, 4.12, 21.829], [9.563, 5.829, 19.998], [8.714, 5.243, 17.278], [1.589, 4.123, 23.216], [4.247, 9.372, 22.116], [5.686, 9.368, 23.644], [2.834, 0.629, 21.634], [6.562, 9.768, 19.221], [0.524, 6.908, 12.281], [0.42, 5.864, 16.432], [8.274, 5.23, 14.48], [9.365, 5.935, 11.099], [1.58, 1.775, 16.084], [7.07, 1.662, 16.44], [1.726, 3.169, 14.257], [7.224, 7.055, 16.197], [2.653, 9.71, 15.517], [4.898, 2.312, 17.172], [5.281, 10.357, 16.911], [2.714, 7.78, 13.603], [9.619, 7.485, 15.025], [4.796, 7.105, 13.158], [3.966, 5.77, 20.05], [8.357, 1.648, 13.187], [5.133, 3.126, 13.215], [9.938, 9.445, 16.342]]}, "structure_after_r2SCAN": {"cell_angstrom": [10.5, 10.5, 29.0], "elements": "O O Si O O Si O O O O Si Si O Si O O Si Si Si O Si O O O Si Si O O O O Si Si O O O O Si O O O O O Si O Si Si O Si O O O O Si O O O O O O O O Si O Si Si Si O O Si O O O O O Hf O O O O O O Hf Hf Hf Hf O Hf Hf O O O O O O O Hf O Hf O O O O O O Hf O Hf Hf O O Hf O Hf O O O O O Hf Hf Hf O O Hf O O O Hf O O O Hf Hf O O Hf O O O O Hf Hf O O O Ca Tb O O O Ca Tb O O O O O O Tb O Tb Tb Tb", "tags": "1001110011011110011100101001010001101000000101000011000101100111111101012112212121111221111122222121122112221122212211111111222211122122121122221111111111111111111", "positions_angstrom": [[4.431, 4.162, 10.772], [4.109, 6.675, 7.482], [1.584, 4.051, 8.006], [9.002, 8.586, 11.977], [8.888, 3.574, 12.306], [2.96, 3.426, 10.65], [2.352, 7.379, 5.729], [8.678, 5.124, 7.623], [5.092, 10.388, 10.137], [8.74, 3.529, 9.706], [1.629, 8.667, 6.45], [9.315, 4.204, 13.768], [0.164, 5.054, 13.866], [1.497, 8.777, 9.654], [7.1, 7.487, 13.592], [1.655, 8.47, 8.076], [7.398, 9.168, 8.539], [9.348, 9.774, 10.88], [7.801, 8.872, 13.081], [6.536, 9.547, 12.27], [3.836, 0.393, 6.307], [2.869, 3.189, 7.538], [4.479, 5.058, 14.182], [0.127, 3.354, 7.841], [6.382, 0.107, 11.038], [7.943, 5.652, 6.259], [7.91, 9.407, 5.439], [2.498, 10.049, 9.89], [6.96, 10.434, 7.618], [10.433, 9.365, 9.814], [5.672, 6.67, 7.902], [6.789, 10.482, 5.998], [5.194, 10.15, 5.757], [3.39, 1.938, 10.154], [1.974, 7.078, 16.17], [5.534, 3.272, 6.664], [7.908, 6.618, 14.766], [0.074, 8.82, 5.962], [6.182, 8.06, 8.598], [6.534, 6.389, 6.571], [7.602, 4.289, 5.386], [2.514, 9.981, 6.055], [3.943, 3.288, 6.308], [9.448, 0.655, 11.58], [9.007, 8.393, 6.164], [2.677, 8.044, 15.065], [3.984, 0.674, 7.913], [2.973, 6.073, 6.476], [8.116, 2.613, 7.289], [3.692, 1.853, 5.554], [1.716, 7.6, 10.652], [1.915, 4.144, 9.625], [9.042, 3.619, 8.137], [3.614, 4.779, 5.654], [7.008, 1.477, 5.353], [5.176, 6.667, 11.082], [8.846, 6.849, 5.612], [2.49, 3.385, 12.176], [9.691, 2.797, 14.503], [8.65, 8.45, 7.763], [5.913, 5.393, 8.87], [3.703, 0.514, 9.496], [8.35, 9.889, 14.213], [8.491, 4.513, 10.986], [6.965, 5.516, 17.474], [5.589, 5.277, 10.458], [6.868, 4.624, 11.216], [6.594, 1.564, 11.59], [7.038, 2.917, 6.123], [7.741, 9.856, 10.028], [1.665, 5.462, 7.228], [4.268, 7.59, 15.23], [0.158, 5.525, 23.455], [6.778, 4.295, 18.796], [1.956, 4.079, 19.353], [7.798, 7.266, 21.446], [5.078, 0.271, 21.641], [2.12, 4.582, 15.616], [7.842, 2.014, 23.4], [3.647, 9.235, 19.799], [0.152, 2.025, 23.46], [2.954, 7.256, 19.294], [1.643, -0.04, 19.527], [8.682, 3.755, 18.964], [3.761, 5.597, 16.124], [0.151, 9.028, 23.461], [6.55, 3.766, 23.028], [10.045, 7.323, 19.334], [9.91, 7.468, 17.42], [5.538, 4.838, 16.869], [0.19, 3.915, 18.028], [1.315, 6.024, 18.939], [7.798, 3.764, 21.442], [7.842, 9.011, 23.406], [5.077, 3.771, 21.638], [1.3, 7.276, 23.032], [-0.173, 0.273, 21.644], [0.216, 1.915, 17.55], [2.548, 7.282, 21.445], [4.049, 2.095, 19.776], [2.778, 0.306, 17.988], [7.798, 0.263, 21.448], [5.077, 7.274, 21.64], [1.306, 2.05, 19.314], [3.289, 0.762, 16.024], [-0.175, 7.276, 21.645], [3.962, 2.021, 21.927], [6.548, 7.266, 23.031], [7.829, 9.716, 17.153], [8.735, 1.996, 17.364], [1.298, 0.276, 23.035], [7.847, 5.51, 23.401], [9.213, 2.02, 21.929], [6.467, 1.482, 18.779], [5.401, 2.019, 23.455], [2.593, 9.027, 23.405], [3.194, 4.121, 17.833], [-0.042, -0.012, 18.092], [4.991, 3.368, 18.484], [8.1, 0.203, 19.08], [6.066, 8.3, 17.491], [9.081, 1.935, 19.825], [3.568, 1.894, 14.375], [4.775, 0.307, 18.806], [2.549, 3.774, 21.442], [2.598, 5.526, 23.396], [2.596, 2.029, 23.404], [9.215, 5.52, 21.929], [6.954, 6.811, 18.457], [4.261, 7.22, 17.773], [1.227, 8.497, 19.42], [9.211, 9.023, 21.932], [6.547, 0.266, 23.032], [9.077, 9.03, 19.836], [5.405, 5.519, 23.452], [3.965, 5.522, 21.923], [6.565, 2.19, 14.33], [-0.173, 3.77, 21.644], [9.315, 5.474, 19.825], [8.455, 4.916, 17.116], [1.303, 3.773, 23.03], [3.961, 9.023, 21.93], [5.4, 9.019, 23.458], [2.548, 0.28, 21.448], [6.261, 9.441, 19.137], [0.461, 6.798, 12.239], [0.214, 5.653, 16.371], [8.03, 5.075, 14.272], [9.321, 5.829, 11.088], [1.402, 1.648, 15.974], [6.773, 1.3, 16.353], [1.604, 3.1, 14.199], [6.941, 6.773, 16.049], [2.362, 9.601, 15.292], [4.658, 2.01, 17.076], [4.997, 10.039, 16.832], [2.393, 7.548, 13.537], [9.366, 7.284, 14.907], [4.506, 6.942, 13.087], [3.683, 5.424, 19.875], [8.272, 1.524, 13.216], [5.001, 3.058, 13.218], [9.675, 9.2, 16.219]]}, "notes_on_the_results": {"known_limit": "Where our DFT code holds a lanthanide's 4f shell in the core, it uses pslibrary's PAW files with an added f projector. That projector was set by agreement with VASP, so a repeat in VASP isn't wholly independent. "}, "run_times": ["melt and quench of 2 cells with the learned potential PET-MAD, 64 runs (163 atoms): 2,043 to 5,479 s each on 4 vCPUs (AMD EPYC, Intel Xeon).", "r²SCAN relaxation in our DFT code, 127 runs (163 atoms): 131 to 1,026 s each on 16 vCPUs (AMD EPYC, Intel Xeon).", "HSE06 single point in our DFT code, 4 runs (163 atoms): 568 to 912 s each on 16 vCPUs (AMD EPYC, Intel Xeon)."]}